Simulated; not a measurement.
{"material": "WTeSe on Mo₀.₅W₀.₅Se₂", "family": "stacked monolayers of transition-metal dichalcogenides", "design": {"first": "Mo0.5W0.5Se2", "second": "WTeSe"}, "what": "The band offsets of one monolayer on another. The barrier for an electron is the second sheet's conduction edge less the first's, and for a hole the first's valence edge less the second's. Where a sheet's two faces are of different elements, the one named last faces the other sheet. A polar sheet's free structure may be given either way up. No sheet's stability was tested. Structures are Cartesian, in Å.", "method": "Each free sheet is relaxed in r²SCAN+rVV10 within its structure type, after a rough relaxation in PBEsol. Its band edges against the vacuum are HSE06's, with r²SCAN's shift by spin–orbit coupling. A slightly strained common cell, relaxed in r²SCAN+rVV10, adds the dipole that joining makes. It stands for a twisted or incommensurate stack, on which the spacing and binding depend. The sheets' mixing of states and screening of each other are left out, as are excitons, and an alloy is one ordered cell. All is in VASP, without spin polarisation.", "check_against_measurements": {"summary": "Five measured barriers for electrons, all between dichalcogenides of Mo, W or Pt, were missed by 0.07 eV on average, and the difference between two that share a sheet by 0.13 eV, against 0.29 for predicting no change. Three are differences of excitons' energies that neglect their binding, so are probably too small (Baranowski 2017, Catanzaro 2023, Zhao 2024), one is converted from a valence offset (Li 2021, with Goryca 2019's gaps), and the only one from tunnelling spectra was missed by 0.26 eV (Zhang 2025). No polar sheet, no sheet of Zr, Hf or Pd, and no gap or binding energy was checked.", "properties": {"barrier for electrons": {"bar": "missed, with only five measured junctions and four independent changes, where it asks for six of each (their error in a change was 0.13 eV, against 0.29 for predicting none)", "least_change_taken_as_resolved": "0.3 eV"}}, "failed": {"barrier for holes": "an error in a change of 1.12 eV, against a bar of 0.35 and 1.07 for predicting no change, mostly through three doubtful measurements among nine"}}, "caution": "Some of these results are doubtful; see the notes after them.", "first": {"name": "Mo0.5W0.5Se2", "formula": "MoWSe4", "structure_type": "trigonal prisms, with the metals ordered in a 2×2 cell", "edges_against_the_facing_vacuum_eV": {"r2SCAN": {"valence": -5.431, "conduction": -3.841}, "HSE06": {"valence": -5.625, "conduction": -3.689}, "HSE06_with_spin_orbit_shift": {"valence": -5.459, "conduction": -3.7}}, "edges_in_this_cell's_zone": ["K", "K"], "gap_eV": 1.759, "least_direct_gap_eV": 1.759, "vacuum_rise_from_far_to_facing_side_eV": -0.0, "before_relaxing": {"symbols": ["Se", "Mo", "Se", "Se", "Mo", "Se", "Se", "W", "Se", "Se", "W", "Se"], "cell": [[6.7072, 0.0, 0.0], [-3.3536, 5.808606, 0.0], [0.0, 0.0, 17.349461]], "positions": [[-0.0, 1.936202, 7.0], [0.0, 0.0, 8.674731], [-0.0, 1.936202, 10.349461], [-1.6768, 4.840505, 7.0], [-1.6768, 2.904303, 8.674731], [-1.6768, 4.840505, 10.349461], [3.3536, 1.936202, 7.0], [3.3536, 0.0, 8.674731], [3.3536, 1.936202, 10.349461], [1.6768, 4.840505, 7.0], [1.6768, 2.904303, 8.674731], [1.6768, 4.840505, 10.349461]]}, "relaxed": {"symbols": ["Se", "Mo", "Se", "Se", "Mo", "Se", "Se", "W", "Se", "Se", "W", "Se"], "cell": [[6.614551, 0.000337, 0.0], [-3.306984, 5.727864, 0.0], [0.0, 0.0, 17.327171]], "positions": [[0.001063, 1.909902, 7.0], [0.004813, 0.002779, 8.663585], [0.001063, 1.909902, 10.327171], [-1.652429, 4.773834, 7.0], [-1.648679, 2.866711, 8.663585], [-1.652429, 4.773834, 10.327171], [3.306635, 1.909087, 7.002465], [-0.004978, 5.72499, 8.663585], [3.306635, 1.909087, 10.324706], [1.653143, 4.773019, 7.002465], [1.648514, 2.861058, 8.663585], [1.653143, 4.773019, 10.324706]]}}, "second": {"name": "WTeSe", "formula": "WTeSe", "structure_type": "trigonal prisms, like MoS₂", "edges_against_the_facing_vacuum_eV": {"r2SCAN": {"valence": -5.487, "conduction": -4.011}, "HSE06": {"valence": -5.675, "conduction": -3.876}, "HSE06_with_spin_orbit_shift": {"valence": -5.42, "conduction": -3.926}}, "edges_in_this_cell's_zone": ["K", "K"], "gap_eV": 1.493, "least_direct_gap_eV": 1.493, "vacuum_rise_from_far_to_facing_side_eV": 0.772, "before_relaxing": {"symbols": ["Se", "W", "Te"], "cell": [[3.3667, 0.0, 0.0], [-1.68335, 2.915648, 0.0], [0.0, 0.0, 17.626594]], "positions": [[-0.0, 1.943765, 7.0], [0.0, 0.0, 8.681272], [-0.0, 1.943765, 10.626594]]}, "relaxed": {"symbols": ["Se", "W", "Te"], "cell": [[3.420132, 0.0, 0.0], [-1.710066, 2.961921, 0.0], [0.0, 0.0, 17.471381]], "positions": [[-0.0, 1.974614, 7.0], [-0.0, 0.0, 8.614194], [-0.0, 1.974614, 10.471381]]}}, "alignment": "type I, with both carriers lowest in WTeSe", "barriers_from_first_into_second_eV": {"electron": -0.221, "hole": -0.045}, "stack": {"principal_strains": [[0.0078, 0.0078], [-0.0076, -0.0076]], "spacing_A": 3.53, "rigid_binding_meV_per_A2": 17.47, "rise_of_second_sheet_by_the_dipole_eV": 0.005, "before_relaxing": {"symbols": ["Se", "Mo", "Se", "Se", "Mo", "Se", "Se", "W", "Se", "Se", "W", "Se", "Se", "Mo", "Se", "Se", "Mo", "Se", "Se", "W", "Se", "Se", "W", "Se", "Se", "Mo", "Se", "Se", "Mo", "Se", "Se", "W", "Se", "Se", "W", "Se", "Se", "Mo", "Se", "Se", "Mo", "Se", "Se", "W", "Se", "Se", "W", "Se", "Se", "Mo", "Se", "Se", "Mo", "Se", "Se", "W", "Se", "Se", "W", "Se", "Se", "Mo", "Se", "Se", "Mo", "Se", "Se", "W", "Se", "Se", "W", "Se", "Se", "Mo", "Se", "Se", "Mo", "Se", "Se", "W", "Se", "Se", "W", "Se", "Se", "W", "Te", "Se", "W", "Te", "Se", "W", "Te", "Se", "W", "Te", "Se", "W", "Te", "Se", "W", "Te", "Se", "W", "Te", "Se", "W", "Te", "Se", "W", "Te", "Se", "W", "Te", "Se", "W", "Te", "Se", "W", "Te", "Se", "W", "Te", "Se", "W", "Te", "Se", "W", "Te", "Se", "W", "Te", "Se", "W", "Te", "Se", "W", "Te", "Se", "W", "Te", "Se", "W", "Te", "Se", "W", "Te", "Se", "W", "Te", "Se", "W", "Te", "Se", "W", "Te", "Se", "W", "Te", "Se", "W", "Te", "Se", "W", "Te"], "cell": [[17.635856, 0.0, 0.0], [-8.817382, 15.273794, 0.0], [0.0, 0.0, 24.074552]], "positions": [[-1.259655, 11.636114, 7.0], [-2.520773, 13.086531, 8.663585], [-1.259655, 11.636114, 10.327171], [1.889566, 10.545129, 7.0], [0.628448, 11.995546, 8.663585], [1.889566, 10.545129, 10.327171], [-3.778493, 9.456017, 7.002465], [1.262023, 8.733677, 8.663585], [-3.778493, 9.456017, 10.324706], [-0.629272, 8.365032, 7.002465], [-1.887198, 9.824662, 8.663585], [-0.629272, 8.365032, 10.324706], [5.038787, 9.454144, 7.0], [3.777669, 10.904561, 8.663585], [5.038787, 9.454144, 10.327171], [8.188008, 8.363158, 7.0], [6.92689, 9.813575, 8.663585], [8.188008, 8.363158, 10.327171], [2.519949, 7.274046, 7.002465], [7.560466, 6.551706, 8.663585], [2.519949, 7.274046, 10.324706], [5.66917, 6.183061, 7.002465], [4.411244, 7.642691, 8.663585], [5.66917, 6.183061, 10.324706], [11.337229, 7.272173, 7.0], [10.076111, 8.72259, 8.663585], [11.337229, 7.272173, 10.327171], [-3.149407, 6.181188, 7.0], [13.225332, 7.631605, 8.663585], [-3.149407, 6.181188, 10.327171], [8.818391, 5.092076, 7.002465], [13.858908, 4.369735, 8.663585], [8.818391, 5.092076, 10.324706], [11.967613, 4.00109, 7.002465], [10.709687, 5.460721, 8.663585], [11.967613, 4.00109, 10.324706], [-0.000186, 5.090203, 7.0], [-1.261303, 6.54062, 8.663585], [-0.000186, 5.090203, 10.327171], [3.149035, 3.999217, 7.0], [1.887918, 5.449634, 8.663585], [3.149035, 3.999217, 10.327171], [15.116834, 2.910105, 7.002465], [2.521493, 2.187765, 8.663585], [15.116834, 2.910105, 10.324706], [0.630198, 1.81912, 7.002465], [-0.627728, 3.27875, 8.663585], [0.630198, 1.81912, 10.324706], [6.298256, 2.908232, 7.0], [5.037139, 4.358649, 8.663585], [6.298256, 2.908232, 10.327171], [9.447478, 1.817247, 7.0], [8.18636, 3.267664, 8.663585], [9.447478, 1.817247, 10.327171], [3.779419, 0.728134, 7.002465], [8.819935, 0.005794, 8.663585], [3.779419, 0.728134, 10.324706], [-1.888742, 14.910943, 7.002465], [5.670714, 1.096779, 8.663585], [-1.888742, 14.910943, 10.324706], [12.596699, 0.726261, 7.0], [11.335581, 2.176678, 8.663585], [12.596699, 0.726261, 10.327171], [6.928538, 14.90907, 7.0], [14.484802, 1.085693, 8.663585], [6.928538, 14.90907, 10.327171], [1.26048, 13.819958, 7.002465], [6.300996, 13.097618, 8.663585], [1.26048, 13.819958, 10.324706], [4.409701, 12.728973, 7.002465], [3.151775, 14.188603, 8.663585], [4.409701, 12.728973, 10.324706], [-7.558098, 13.818085, 7.0], [8.816641, 15.268502, 8.663585], [-7.558098, 13.818085, 10.327171], [-4.408877, 12.7271, 7.0], [-5.669994, 14.177517, 8.663585], [-4.408877, 12.7271, 10.327171], [7.558922, 11.637987, 7.002465], [-5.036419, 10.915647, 8.663585], [7.558922, 11.637987, 10.324706], [10.708143, 10.547002, 7.002465], [9.450217, 12.006632, 8.663585], [10.708143, 10.547002, 10.324706], [14.026777, 0.17, 13.603171], [15.006608, 1.867088, 15.217365], [14.026777, 0.17, 17.074552], [11.08765, 5.261265, 13.603171], [12.06748, 6.958353, 15.217365], [11.08765, 5.261265, 17.074552], [11.087529, 1.867088, 13.603171], [12.067359, 3.564176, 15.217365], [11.087529, 1.867088, 17.074552], [2.270025, 13.746706, 13.603171], [12.067238, 0.17, 15.217365], [2.270025, 13.746706, 17.074552], [8.148523, 10.352529, 13.603171], [9.128353, 12.049618, 15.217365], [8.148523, 10.352529, 17.074552], [8.148401, 6.958353, 13.603171], [9.128232, 8.655441, 15.217365], [8.148401, 6.958353, 17.074552], [8.14828, 3.564176, 13.603171], [9.12811, 5.261265, 15.217365], [8.14828, 3.564176, 17.074552], [8.148158, 0.17, 13.603171], [9.127989, 1.867088, 15.217365], [8.148158, 0.17, 17.074552], [5.209274, 12.049618, 13.603171], [6.189105, 13.746706, 15.217365], [5.209274, 12.049618, 17.074552], [5.209153, 8.655441, 13.603171], [6.188983, 10.352529, 15.217365], [5.209153, 8.655441, 17.074552], [5.209031, 5.261265, 13.603171], [6.188862, 6.958353, 15.217365], [5.209031, 5.261265, 17.074552], [5.20891, 1.867088, 13.603171], [6.18874, 3.564176, 15.217365], [5.20891, 1.867088, 17.074552], [-3.608594, 13.746706, 13.603171], [6.188619, 0.17, 15.217365], [-3.608594, 13.746706, 17.074552], [2.269904, 10.352529, 13.603171], [3.249734, 12.049618, 15.217365], [2.269904, 10.352529, 17.074552], [2.269782, 6.958353, 13.603171], [3.249613, 8.655441, 15.217365], [2.269782, 6.958353, 17.074552], [2.269661, 3.564176, 13.603171], [3.249492, 5.261265, 15.217365], [2.269661, 3.564176, 17.074552], [2.26954, 0.17, 13.603171], [3.24937, 1.867088, 15.217365], [2.26954, 0.17, 17.074552], [-0.669345, 12.049618, 13.603171], [0.310486, 13.746706, 15.217365], [-0.669345, 12.049618, 17.074552], [-0.669466, 8.655441, 13.603171], [0.310364, 10.352529, 15.217365], [-0.669466, 8.655441, 17.074552], [-0.669588, 5.261265, 13.603171], [0.310243, 6.958353, 15.217365], [-0.669588, 5.261265, 17.074552], [-0.669709, 1.867088, 13.603171], [0.310121, 3.564176, 15.217365], [-0.669709, 1.867088, 17.074552], [8.148644, 13.746706, 13.603171], [0.31, 0.17, 15.217365], [8.148644, 13.746706, 17.074552], [-3.608715, 10.352529, 13.603171], [-2.628884, 12.049618, 15.217365], [-3.608715, 10.352529, 17.074552], [-3.608836, 6.958353, 13.603171], [-2.629006, 8.655441, 15.217365], [-3.608836, 6.958353, 17.074552], [14.026899, 3.564176, 13.603171], [-2.629127, 5.261265, 15.217365], [14.026899, 3.564176, 17.074552], [-6.547964, 12.049618, 13.603171], [-5.568133, 13.746706, 15.217365], [-6.547964, 12.049618, 17.074552], [11.087771, 8.655441, 13.603171], [-5.568255, 10.352529, 15.217365], [11.087771, 8.655441, 17.074552]]}, "relaxed": {"symbols": ["Se", "Mo", "Se", "Se", "Mo", "Se", "Se", "W", "Se", "Se", "W", "Se", "Se", "Mo", "Se", "Se", "Mo", "Se", "Se", "W", "Se", "Se", "W", "Se", "Se", "Mo", "Se", "Se", "Mo", "Se", "Se", "W", "Se", "Se", "W", "Se", "Se", "Mo", "Se", "Se", "Mo", "Se", "Se", "W", "Se", "Se", "W", "Se", "Se", "Mo", "Se", "Se", "Mo", "Se", "Se", "W", "Se", "Se", "W", "Se", "Se", "Mo", "Se", "Se", "Mo", "Se", "Se", "W", "Se", "Se", "W", "Se", "Se", "Mo", "Se", "Se", "Mo", "Se", "Se", "W", "Se", "Se", "W", "Se", "Se", "W", "Te", "Se", "W", "Te", "Se", "W", "Te", "Se", "W", "Te", "Se", "W", "Te", "Se", "W", "Te", "Se", "W", "Te", "Se", "W", "Te", "Se", "W", "Te", "Se", "W", "Te", "Se", "W", "Te", "Se", "W", "Te", "Se", "W", "Te", "Se", "W", "Te", "Se", "W", "Te", "Se", "W", "Te", "Se", "W", "Te", "Se", "W", "Te", "Se", "W", "Te", "Se", "W", "Te", "Se", "W", "Te", "Se", "W", "Te", "Se", "W", "Te", "Se", "W", "Te", "Se", "W", "Te", "Se", "W", "Te", "Se", "W", "Te"], "cell": [[17.635856, 0.0, 0.0], [-8.817382, 15.273794, 0.0], [0.0, 0.0, 24.332375]], "positions": [[-1.260087, 11.635867, 7.000374], [-2.522507, 13.085948, 8.65541], [-1.262636, 11.633573, 10.307837], [1.889605, 10.544474, 7.0], [0.62672, 11.995303, 8.653557], [1.886522, 10.546104, 10.305183], [-3.77817, 9.456829, 7.00374], [1.261967, 8.734752, 8.653205], [-3.778867, 9.452198, 10.30651], [-0.629268, 8.365453, 7.00309], [-1.887391, 9.824598, 8.654252], [-0.628857, 8.363353, 10.301492], [5.038869, 9.453735, 7.000488], [3.776987, 10.90519, 8.65407], [5.037668, 9.456861, 10.308626], [8.187456, 8.36236, 7.000936], [6.927161, 9.814162, 8.655752], [8.18836, 8.363942, 10.313205], [2.519955, 7.274708, 7.003167], [7.561915, 6.552595, 8.656681], [2.521957, 7.27675, 10.302316], [5.669441, 6.183523, 7.003816], [4.412308, 7.644215, 8.654574], [5.671328, 6.187045, 10.30822], [11.336557, 7.271734, 7.000892], [10.076317, 8.721943, 8.656476], [11.338, 7.26909, 10.313677], [-3.149648, 6.180192, 7.000356], [13.225306, 7.629602, 8.654902], [-3.148011, 6.17704, 10.309704], [8.818508, 5.092579, 7.004317], [13.859064, 4.368606, 8.656084], [8.819707, 5.093524, 10.31224], [11.967548, 4.001885, 7.004155], [10.709716, 5.460627, 8.657217], [11.968171, 3.999784, 10.311795], [-0.000403, 5.089523, 7.000398], [-1.26089, 6.538638, 8.653409], [0.003372, 5.088466, 10.307421], [3.148807, 3.998902, 7.000671], [1.888778, 5.449124, 8.653728], [3.152622, 4.000673, 10.31031], [15.117342, 2.910483, 7.004033], [2.522873, 2.188613, 8.656785], [15.118341, 2.909257, 10.309517], [0.630647, 1.819872, 7.004112], [-0.626643, 3.278657, 8.656209], [0.632953, 1.819824, 10.309429], [6.298309, 2.907516, 7.00093], [5.037973, 4.359021, 8.655387], [6.299155, 2.909537, 10.314334], [9.447436, 1.816742, 7.001108], [8.186198, 3.267754, 8.656711], [9.445739, 1.816881, 10.315306], [3.779411, 0.728588, 7.004221], [8.818611, 0.006542, 8.656748], [3.78092, 0.729351, 10.310974], [-1.888921, 14.911608, 7.004092], [5.670538, 1.098283, 8.657204], [-1.890336, 14.911421, 10.310155], [12.596098, 0.725357, 7.000978], [11.334852, 2.175821, 8.656557], [12.594389, 0.726176, 10.314081], [6.927922, 14.908603, 7.000971], [14.48434, 1.084564, 8.656492], [6.927948, 14.909373, 10.313917], [1.26058, 13.820394, 7.003833], [6.300146, 13.098621, 8.657052], [1.256619, 13.821353, 10.307944], [4.409804, 12.729524, 7.003908], [3.150898, 14.189036, 8.656281], [4.406442, 12.732367, 10.307956], [-7.558358, 13.817165, 7.000927], [8.816562, 15.267701, 8.65677], [-7.558372, 13.817665, 10.314381], [-4.409286, 12.726522, 7.000957], [-5.670501, 14.176876, 8.656928], [-4.4105, 12.723946, 10.31264], [7.5589, 11.638952, 7.004087], [-5.036443, 10.915769, 8.656849], [7.557972, 11.640074, 10.310205], [10.708582, 10.547563, 7.004213], [9.450121, 12.007118, 8.657384], [10.707785, 10.545877, 10.310775], [14.02651, 0.170431, 13.837736], [15.006625, 1.867349, 15.462953], [14.026857, 0.170003, 17.33168], [11.085845, 5.262276, 13.836859], [12.066657, 6.95886, 15.463671], [11.087736, 5.261308, 17.331704], [11.088286, 1.86812, 13.837142], [12.066586, 3.564897, 15.463195], [11.087706, 1.867132, 17.331446], [2.273389, 13.747239, 13.841181], [12.068507, 0.170954, 15.463667], [2.270154, 13.746353, 17.331694], [8.148854, 10.35067, 13.838342], [9.12895, 12.049293, 15.462317], [8.148594, 10.352553, 17.331677], [8.14821, 6.95585, 13.83826], [9.127583, 8.654948, 15.463082], [8.148557, 6.95842, 17.331513], [8.148515, 3.563197, 13.837052], [9.127826, 5.260783, 15.463689], [8.14839, 3.563872, 17.331396], [8.150612, 0.171527, 13.838064], [9.129239, 1.867016, 15.463093], [8.148213, 0.170016, 17.331768], [5.211517, 12.04757, 13.841222], [6.189573, 13.746833, 15.462779], [5.209441, 12.049639, 17.331656], [5.209916, 8.651353, 13.843066], [6.189821, 10.351708, 15.464164], [5.209259, 8.65515, 17.331823], [5.207644, 5.257918, 13.84053], [6.189385, 6.956411, 15.464181], [5.209033, 5.261258, 17.331968], [5.20923, 1.866644, 13.838117], [6.188672, 3.562922, 15.463419], [5.209024, 1.867142, 17.331463], [-3.606563, 13.748768, 13.83953], [6.189738, 0.170105, 15.463493], [-3.60847, 13.746397, 17.33149], [2.271989, 10.351529, 13.846116], [3.251732, 12.049552, 15.464699], [2.269966, 10.352542, 17.332375], [2.268286, 6.956084, 13.846613], [3.249997, 8.654402, 15.465886], [2.269909, 6.958396, 17.332147], [2.266795, 3.562908, 13.8416], [3.249285, 5.259619, 15.465273], [2.269752, 3.563896, 17.331681], [2.26844, 0.170449, 13.837678], [3.249748, 1.866014, 15.463023], [2.269559, 0.169992, 17.331614], [-0.665801, 12.052089, 13.843809], [0.311999, 13.747629, 15.464565], [-0.669164, 12.049657, 17.331953], [-0.669777, 8.657563, 13.8472], [0.311279, 10.353296, 15.466555], [-0.669326, 8.655132, 17.332157], [-0.674091, 5.262619, 13.843846], [0.309883, 6.957928, 15.466008], [-0.669535, 5.261287, 17.332206], [-0.672309, 1.867529, 13.839472], [0.308849, 3.563792, 15.464206], [-0.669565, 1.867118, 17.331495], [8.148676, 13.746105, 13.837849], [0.310149, 0.169963, 15.462745], [8.148776, 13.746393, 17.331275], [-3.608234, 10.356278, 13.841717], [-2.627806, 12.050435, 15.464226], [-3.60862, 10.352569, 17.331982], [-3.611141, 6.961277, 13.842105], [-2.630106, 8.656618, 15.465156], [-3.608652, 6.95842, 17.331825], [14.024117, 3.566152, 13.839116], [-2.630588, 5.262272, 15.465031], [14.027036, 3.56386, 17.331533], [-6.547171, 12.050772, 13.838042], [-5.568189, 13.746902, 15.462432], [-6.54778, 12.049699, 17.331348], [11.087124, 8.656334, 13.838834], [-5.568637, 10.353505, 15.463534], [11.087918, 8.655157, 17.331469]]}}, "notes_on_the_results": {"warnings": ["One barrier is too near zero for this method to settle the type of alignment."]}, "run_times": ["r²SCAN+rVV10 relaxation of a free sheet in VASP, on 5×5 k-points (12 atoms): 2,702 s on 16 vCPUs (Intel Xeon).", "r²SCAN and HSE06 bands of a free sheet in VASP, on 6×6 k-points (12 atoms): 463 s on 60 vCPUs (Intel Xeon).", "r²SCAN bands of a free sheet with spin–orbit coupling in VASP, on 6×6 k-points (12 atoms): 241 s on 60 vCPUs (Intel Xeon).", "r²SCAN+rVV10 relaxation of a free sheet in VASP, on 9×9 k-points (3 atoms): 325 s on 16 vCPUs (Intel Xeon).", "r²SCAN and HSE06 bands of a free sheet in VASP, on 18×18 k-points (3 atoms): 241 s on 16 vCPUs (Intel Xeon).", "r²SCAN bands of a free sheet with spin–orbit coupling in VASP, on 36×36 k-points (3 atoms): 333 s on 16 vCPUs (AMD EPYC).", "r²SCAN+rVV10 search for the stack's spacing in VASP, on 2×2 k-points (165 atoms): 10,840 s on 60 vCPUs (AMD EPYC).", "r²SCAN+rVV10 relaxation of the stack in VASP, on 2×2 k-points (165 atoms): 8,218 s on 60 vCPUs (AMD EPYC).", "r²SCAN+rVV10 energy and dipole of the stack in VASP, on 2×2 k-points (165 atoms): 4,821 s on 60 vCPUs (AMD EPYC).", "r²SCAN+rVV10 energy and dipole of the stack's lower sheet in VASP, on 2×2 k-points (84 atoms): 2,391 s on 60 vCPUs (AMD EPYC).", "r²SCAN+rVV10 energy and dipole of the stack's upper sheet in VASP, on 2×2 k-points (81 atoms): 2,319 s on 60 vCPUs (AMD EPYC)."]}